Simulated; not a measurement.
{"material": "Al₃Sc(111) on MoSi₂(001) (molybdenum disilicide structure)", "family": "metal films on silicides and a germanide", "design": {"metal": "Al3Sc(111)", "substrate": "MoSi2(001)"}, "interface": "Al₃Sc(111) on MoSi₂(001) (molybdenum disilicide structure)", "metal_structure": "L1₂", "model": "A clean film on a clean face, at 0 K. It is strained to a common cell with at least six of its atoms to a layer, and never to a smaller one or a multiple of that, even where the two lattices match, so it usually meets the face at many different sites. The work of adhesion is the work to part them, or twice the metal's surface energy if that is less. The contact angle follows from it by the Young–Dupré equation.", "method": "r²SCAN+rVV10 with PAW at 450 eV, in the DFT code. The learned potential PET-MAD searched for the face's reconstruction and the film's placing, and DFT relaxed the lowest that it found, with the ceramic's lower half held and the film's outer layers rigid. There is no dipole correction. Each material's crystal and surface energy, and an insulator's band edges, were calculated once beforehand, and aren't among this design's timed runs.", "check_against_measurements": {"summary": "No measurement of wetting was found for these crystals, so the values are unchecked. On insulating oxides and halides, the same method's changes were 0.73 J/m² off, against 0.84 for predicting none.", "properties": {}}, "known_limit": "The work to part is the strained film's, while the metal's surface energy is the unstrained one. The contact angle, the cap on the work of adhesion and any interface energy therefore mix the two, and may be biased where the strain changes the film's area by over 5%, as it does in this cell. The size of that bias wasn't calculated.", "warnings": ["To fit the cell, the film is strained by over 7% in one direction, far more than a thick film would hold. The work to part is that strained film's, while the metal's surface energy, which sets the contact angle and caps the work of adhesion, is the unstrained one.", "The film is perfectly ordered, and none of its elements is let gather at a face. Its contact angle is only formal."], "work_of_adhesion_J_per_m2": 2.67, "work_to_part_J_per_m2": 2.67, "work_to_part_before_sides_relax_J_per_m2": 2.86, "work_to_part_by_PET_MAD_J_per_m2": 2.04, "given_back_as_sides_relax_J_per_m2": {"film": 0.12, "ceramic": 0.07}, "contact_angle_degrees": 39, "metal_surface_energy_J_per_m2": 1.5, "ceramic_surface_energy_mean_of_both_faces_J_per_m2": 2.74, "first_layer_above_highest_ceramic_atom_angstrom": 2.11, "first_layer_to_nearest_ceramic_atom": {"Al–Si": {"least_angstrom": 2.47, "mean_angstrom": 2.54, "film_atoms": 9, "film_atoms_near_the_least": 9, "near_means_within_angstrom": 0.35}, "Al–Mo": {"least_angstrom": 3.11, "mean_angstrom": 3.58, "film_atoms": 9, "film_atoms_near_the_least": 1, "near_means_within_angstrom": 0.35}, "Sc–Si": {"least_angstrom": 2.58, "mean_angstrom": 2.6, "film_atoms": 3, "film_atoms_near_the_least": 3, "near_means_within_angstrom": 0.35}, "Sc–Mo": {"least_angstrom": 3.43, "mean_angstrom": 3.61, "film_atoms": 3, "film_atoms_near_the_least": 3, "near_means_within_angstrom": 0.35}}, "in_the_top_angstrom_of_a_cell_of_the_bare_face": "1 Si", "area_angstrom2": 81.8, "film_principal_strains": [0.0448, -0.0952], "angle_as_laid_between_film_shortest_in_plane_bond_and_face_shortest_repeat_degrees": 11.3, "k_mesh": [3, 3, 1], "crystals": ["MoSi₂ is indexed in I4/mmm, with a = 3.197 Å, c = 7.811 Å, as DFT relaxed it. It started from the Crystallography Open Database's entry 1010282, which PET-MAD relaxed first.", "Al₃Sc is indexed in Pm-3m, with a = 4.079 Å, as DFT relaxed it. It started from the Materials Project's entry mp-2121, which PET-MAD relaxed first."], "structure_relaxed_by_PET_MAD": {"cell_angstrom": [[-6.393, 6.393, 0.0], [-3.197, -9.59, 0.0], [0.0, 0.0, 30.583]], "elements": ["Si", "Si", "Si", "Si", "Si", "Si", "Si", "Si", "Mo", "Mo", "Mo", "Mo", "Mo", "Mo", "Mo", "Mo", "Si", "Si", "Si", "Si", "Si", "Si", "Si", "Si", "Si", "Si", "Si", "Si", "Si", "Si", "Si", "Si", "Mo", "Mo", "Mo", "Mo", "Mo", "Mo", "Mo", "Mo", "Si", "Si", "Si", "Si", "Si", "Si", "Si", "Si", "Si", "Si", "Si", "Si", "Si", "Si", "Si", "Si", "Mo", "Mo", "Mo", "Mo", "Mo", "Mo", "Mo", "Mo", "Si", "Si", "Si", "Si", "Si", "Si", "Si", "Si", "Al", "Al", "Al", "Al", "Al", "Al", "Al", "Al", "Al", "Sc", "Sc", "Sc", "Al", "Al", "Al", "Al", "Al", "Al", "Al", "Al", "Al", "Sc", "Sc", "Sc", "Al", "Al", "Al", "Al", "Al", "Al", "Al", "Al", "Al", "Sc", "Sc", "Sc", "Al", "Al", "Al", "Al", "Al", "Al", "Al", "Al", "Al", "Sc", "Sc", "Sc"], "positions_angstrom": [[-4.795, -1.598, 5.5], [-4.795, 1.599, 5.5], [-7.992, -4.795, 5.5], [-1.598, -4.795, 5.5], [-1.598, -1.598, 5.5], [-4.795, -7.992, 5.5], [-4.795, -4.795, 5.5], [-7.992, -1.598, 5.5], [-6.393, -3.196, 6.724], [-6.393, 0.0, 6.724], [-6.393, 3.197, 6.724], [-3.197, -6.393, 6.724], [-3.197, -3.196, 6.724], [-3.197, 0.0, 6.724], [-6.393, -6.393, 6.724], [-3.197, -9.59, 6.724], [-4.795, -1.598, 8.0], [-4.795, 1.599, 8.0], [-7.992, -4.795, 8.0], [-7.992, 1.599, 8.0], [-1.598, -1.598, 8.0], [-4.795, -7.992, 8.0], [-4.795, -4.795, 8.0], [-7.992, -1.598, 8.0], [-6.393, -3.196, 9.302], [-6.393, 0.0, 9.302], [-6.393, 3.197, 9.302], [-3.196, -6.393, 9.302], [-3.196, -3.196, 9.302], [-3.196, 0.0, 9.302], [-6.393, -6.393, 9.302], [-9.59, -3.196, 9.302], [-4.795, -1.598, 10.603], [-4.795, 1.598, 10.603], [-4.795, 4.795, 10.603], [-1.598, -4.795, 10.603], [-1.598, -1.598, 10.603], [-1.598, 1.598, 10.603], [-4.795, -4.795, 10.603], [-7.992, -1.598, 10.603], [-6.399, -3.193, 11.899], [-6.397, 0.003, 11.884], [-6.385, 3.189, 11.885], [-3.2, -6.387, 11.898], [-3.201, -3.2, 11.89], [-3.191, -0.005, 11.874], [-6.396, -6.388, 11.886], [-9.586, -3.192, 11.89], [-4.81, -1.608, 13.186], [-4.781, 1.587, 13.174], [-7.985, -4.772, 13.206], [-8.014, 1.593, 13.203], [-1.576, -1.619, 13.169], [-4.787, -7.976, 13.186], [-4.806, -4.789, 13.212], [-7.997, -1.589, 13.21], [-6.408, -3.186, 14.524], [-6.398, 0.005, 14.439], [-6.37, 3.172, 14.427], [-3.208, -6.377, 14.518], [-3.214, -3.197, 14.483], [-3.162, -0.032, 14.445], [-6.4, -6.39, 14.45], [-9.59, -3.178, 14.482], [-4.784, -1.483, 15.709], [-4.689, 1.484, 15.714], [-8.105, -4.843, 15.758], [-7.94, 1.705, 15.755], [-1.528, -1.672, 15.675], [-4.899, -8.004, 15.711], [-4.828, -4.778, 15.77], [-8.003, -1.552, 15.765], [-11.09, -9.132, 17.947], [-13.2, 1.547, 17.933], [-12.286, -3.646, 17.496], [-14.938, -3.378, 17.926], [-13.75, -8.691, 18.098], [-9.6, -4.367, 17.948], [-10.448, -11.778, 18.088], [-12.561, -0.999, 17.928], [-11.572, -6.348, 17.945], [-8.915, -7.012, 17.87], [-14.254, -6.053, 17.965], [-9.892, -1.688, 17.961], [-10.03, -5.907, 20.316], [-15.329, -4.833, 20.358], [-11.106, -0.61, 20.358], [-13.765, -0.036, 20.308], [-12.684, -5.353, 20.327], [-11.618, -10.684, 20.359], [-9.51, -8.568, 20.306], [-14.846, -7.519, 20.361], [-10.586, -3.255, 20.328], [-7.923, -3.762, 20.372], [-13.238, -2.703, 20.272], [-12.177, -8.016, 20.375], [-14.329, -1.608, 22.728], [-13.263, -6.936, 22.728], [-9.001, -2.674, 22.728], [-10.6, -7.469, 22.728], [-15.927, -6.403, 22.728], [-11.665, -2.141, 22.728], [-8.468, -5.338, 22.728], [-13.796, -4.272, 22.728], [-12.731, -9.6, 22.728], [-10.067, -10.133, 22.728], [-12.198, 0.523, 22.728], [-11.132, -4.805, 22.728], [-11.132, -9.067, 25.083], [-13.263, 1.588, 25.083], [-12.198, -3.74, 25.083], [-14.862, -3.207, 25.083], [-13.796, -8.534, 25.083], [-9.534, -4.272, 25.083], [-10.6, -11.731, 25.083], [-12.731, -1.076, 25.083], [-11.665, -6.403, 25.083], [-9.001, -6.936, 25.083], [-14.329, -5.871, 25.083], [-10.067, -1.608, 25.083]]}, "structure_relaxed_by_DFT": {"cell_angstrom": [[-6.393, 6.393, 0.0], [-3.197, -9.59, 0.0], [0.0, 0.0, 30.583]], "elements": ["Si", "Si", "Si", "Si", "Si", "Si", "Si", "Si", "Mo", "Mo", "Mo", "Mo", "Mo", "Mo", "Mo", "Mo", "Si", "Si", "Si", "Si", "Si", "Si", "Si", "Si", "Si", "Si", "Si", "Si", "Si", "Si", "Si", "Si", "Mo", "Mo", "Mo", "Mo", "Mo", "Mo", "Mo", "Mo", "Si", "Si", "Si", "Si", "Si", "Si", "Si", "Si", "Si", "Si", "Si", "Si", "Si", "Si", "Si", "Si", "Mo", "Mo", "Mo", "Mo", "Mo", "Mo", "Mo", "Mo", "Si", "Si", "Si", "Si", "Si", "Si", "Si", "Si", "Al", "Al", "Al", "Al", "Al", "Al", "Al", "Al", "Al", "Sc", "Sc", "Sc", "Al", "Al", "Al", "Al", "Al", "Al", "Al", "Al", "Al", "Sc", "Sc", "Sc", "Al", "Al", "Al", "Al", "Al", "Al", "Al", "Al", "Al", "Sc", "Sc", "Sc", "Al", "Al", "Al", "Al", "Al", "Al", "Al", "Al", "Al", "Sc", "Sc", "Sc"], "positions_angstrom": [[-4.795, -1.598, 5.5], [-4.795, 1.599, 5.5], [-7.992, -4.795, 5.5], [-1.598, -4.795, 5.5], [-1.598, -1.598, 5.5], [-4.795, -7.992, 5.5], [-4.795, -4.795, 5.5], [-7.992, -1.598, 5.5], [-6.393, -3.196, 6.724], [-6.393, 0.0, 6.724], [-6.393, 3.197, 6.724], [-3.197, -6.393, 6.724], [-3.197, -3.196, 6.724], [-3.197, 0.0, 6.724], [-6.393, -6.393, 6.724], [-3.197, -9.59, 6.724], [-4.795, -1.598, 8.0], [-4.795, 1.599, 8.0], [-7.992, -4.795, 8.0], [-7.992, 1.599, 8.0], [-1.598, -1.598, 8.0], [-4.795, -7.992, 8.0], [-4.795, -4.795, 8.0], [-7.992, -1.598, 8.0], [-6.393, -3.196, 9.302], [-6.393, 0.0, 9.302], [-6.393, 3.197, 9.302], [-3.196, -6.393, 9.302], [-3.196, -3.196, 9.302], [-3.196, 0.0, 9.302], [-6.393, -6.393, 9.302], [-9.59, -3.196, 9.302], [-4.795, -1.598, 10.603], [-4.795, 1.598, 10.603], [-4.795, 4.795, 10.603], [-1.598, -4.795, 10.603], [-1.598, -1.598, 10.603], [-1.598, 1.598, 10.603], [-4.795, -4.795, 10.603], [-7.992, -1.598, 10.603], [-6.395, -3.197, 11.903], [-6.391, 0.001, 11.895], [-6.386, 3.19, 11.884], [-3.196, -6.391, 11.903], [-3.199, -3.195, 11.901], [-3.191, -0.005, 11.88], [-6.394, -6.395, 11.896], [-9.591, -3.194, 11.901], [-4.812, -1.618, 13.212], [-4.782, 1.587, 13.194], [-7.988, -4.766, 13.213], [-8.02, 1.597, 13.212], [-1.574, -1.621, 13.196], [-4.775, -7.972, 13.211], [-4.8, -4.793, 13.227], [-7.993, -1.595, 13.224], [-6.41, -3.206, 14.553], [-6.395, 0.005, 14.466], [-6.364, 3.168, 14.465], [-3.189, -6.376, 14.549], [-3.219, -3.198, 14.54], [-3.161, -0.032, 14.449], [-6.399, -6.392, 14.476], [-9.585, -3.172, 14.538], [-4.785, -1.473, 15.717], [-4.656, 1.45, 15.729], [-8.094, -4.842, 15.74], [-7.942, 1.696, 15.741], [-1.54, -1.655, 15.705], [-4.911, -8.004, 15.715], [-4.814, -4.785, 15.767], [-7.996, -1.573, 15.762], [-11.127, -9.128, 17.897], [-13.21, 1.58, 17.878], [-12.316, -3.635, 17.499], [-14.952, -3.377, 17.88], [-13.77, -8.708, 18.068], [-9.609, -4.346, 17.844], [-10.436, -11.761, 18.063], [-12.568, -0.991, 17.877], [-11.598, -6.35, 17.85], [-8.925, -7.011, 17.78], [-14.258, -6.066, 17.918], [-9.885, -1.688, 17.912], [-10.044, -5.897, 20.24], [-15.339, -4.84, 20.3], [-11.104, -0.606, 20.302], [-13.779, -0.025, 20.227], [-12.681, -5.332, 20.246], [-11.629, -10.672, 20.31], [-9.525, -8.555, 20.227], [-14.861, -7.513, 20.311], [-10.61, -3.261, 20.246], [-7.942, -3.755, 20.289], [-13.254, -2.691, 20.208], [-12.189, -7.999, 20.296], [-14.342, -1.599, 22.657], [-13.277, -6.926, 22.657], [-9.014, -2.664, 22.657], [-10.613, -7.459, 22.657], [-15.941, -6.394, 22.657], [-11.678, -2.131, 22.657], [-8.482, -5.328, 22.657], [-13.81, -4.262, 22.657], [-12.744, -9.59, 22.657], [-10.08, -10.123, 22.657], [-12.211, 0.532, 22.657], [-11.146, -4.795, 22.657], [-11.146, -9.058, 25.012], [-13.277, 1.598, 25.012], [-12.211, -3.73, 25.012], [-14.875, -3.197, 25.012], [-13.81, -8.525, 25.012], [-9.547, -4.262, 25.012], [-10.613, -11.722, 25.012], [-12.744, -1.066, 25.012], [-11.678, -6.394, 25.012], [-9.014, -6.926, 25.012], [-14.342, -5.861, 25.012], [-10.08, -1.599, 25.012]]}, "run_times": ["search of a film's placings with PET-MAD (120 atoms): 71 s on 16 vCPUs (AMD EPYC).", "r²SCAN+rVV10 relaxation of a slab, 5 runs (48 to 120 atoms): 42 to 275 s each on 16 vCPUs (AMD EPYC, Intel Xeon)."]}